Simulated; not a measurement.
{"formula": "Ag2MgInF7", "space_group": "Imma", "property": "shifts of the vibrations at Γ with pressure", "method": {"name": "harmonic modes at Γ, from force constants by perturbation theory in r²SCAN, in cells with 2% less and more volume, with the shape and atoms relaxed", "program": "The DFT code, with our own scripts for the modes and their slopes", "known_error": "In our tests on 14 insulators without moments, half of 62 measured slopes, all under 10 cm⁻¹ per GPa, were met within 0.4, and nine in ten within 1.1."}, "notes": ["A Grüneisen parameter is −d ln ν/d ln V, and a slope is that times the frequency over the bulk modulus, both at zero pressure and 0 K.", "A line whose frequency is imaginary or zero is given no shift.", "Under 50 cm⁻¹ neither a Grüneisen parameter nor a slope counts as a value, since a small error in the forces can change them much.", "In our tests, two codes' Grüneisen parameters differed by up to 0.15 for lines above 170 cm⁻¹, and mostly by up to 0.4 for those from 90 to 150, and none under 90 was compared. For a line near 90 cm⁻¹ that pressure softens fast, they were −5.9 and −4.4.", "Polar modes are taken at their transverse frequencies.", "A negative frequency is an imaginary one.", "Wavevectors q are in the reciprocal axes of the conventional cell. After ≡ comes the shortest equivalent one.", "The remaining notes are on the crystal's structure and ground state.", "r²SCAN puts Cu's and Ag's filled d levels too high, so such a compound's gap is typically 1 to 2 eV too narrow, and can close."], "caution": "Some of these results are doubtful; see the notes after them.", "values": {"highest_mode_slope_cm-1_per_GPa": 8.6, "highest_mode_gruneisen_parameter": 1.1, "least_gruneisen_parameter_of_modes_from_50_cm-1": -1.9, "modes": [{"frequency_cm-1": -14, "symmetry": "B1u", "allowed_in": "infrared", "gruneisen_parameter": null, "slope_cm-1_per_GPa": null, "kinetic_energy_and_motion": "Ag 88%"}, {"frequency_cm-1": -13, "symmetry": "B3u", "allowed_in": "infrared", "gruneisen_parameter": null, "slope_cm-1_per_GPa": null, "kinetic_energy_and_motion": "Ag 98%"}, {"frequency_cm-1": 13, "symmetry": "B2u", "allowed_in": "infrared", "gruneisen_parameter": null, "slope_cm-1_per_GPa": null, "kinetic_energy_and_motion": "Ag 83%"}, {"frequency_cm-1": 36, "symmetry": "B1g", "allowed_in": "Raman", "gruneisen_parameter": null, "slope_cm-1_per_GPa": null, "kinetic_energy_and_motion": "F 100%"}, {"frequency_cm-1": 37, "symmetry": "B1u", "allowed_in": "infrared", "gruneisen_parameter": null, "slope_cm-1_per_GPa": null, "kinetic_energy_and_motion": "Ag 87%"}, {"frequency_cm-1": 49, "symmetry": "Au", "allowed_in": "neither Raman nor infrared", "gruneisen_parameter": null, "slope_cm-1_per_GPa": null, "kinetic_energy_and_motion": "Ag 67%, In 20%"}, {"frequency_cm-1": 53, "symmetry": "B2u", "allowed_in": "infrared", "gruneisen_parameter": -1.9, "slope_cm-1_per_GPa": -1.4, "kinetic_energy_and_motion": "Ag 41%, In 40%, F 17%"}, {"frequency_cm-1": 58, "symmetry": "B3u", "allowed_in": "infrared", "gruneisen_parameter": -0.7, "slope_cm-1_per_GPa": -0.5, "kinetic_energy_and_motion": "Ag 78%, F 19%"}, {"frequency_cm-1": 62, "symmetry": "B1u", "allowed_in": "infrared", "gruneisen_parameter": -1.5, "slope_cm-1_per_GPa": -1.3, "kinetic_energy_and_motion": "Ag 66%, F 17%, In 17%"}, {"frequency_cm-1": 62, "symmetry": "Au", "allowed_in": "neither Raman nor infrared", "gruneisen_parameter": 1.4, "slope_cm-1_per_GPa": 1.2, "kinetic_energy_and_motion": "Ag 91%"}, {"frequency_cm-1": 68, "symmetry": "B2u", "allowed_in": "infrared", "gruneisen_parameter": 1.0, "slope_cm-1_per_GPa": 0.9, "kinetic_energy_and_motion": "Ag 55%, F 28%"}, {"frequency_cm-1": 84, "symmetry": "B3g", "allowed_in": "Raman", "gruneisen_parameter": 1.2, "slope_cm-1_per_GPa": 1.4, "kinetic_energy_and_motion": "F 100%"}, {"frequency_cm-1": 95, "symmetry": "B1u", "allowed_in": "infrared", "gruneisen_parameter": 0.8, "slope_cm-1_per_GPa": 1.1, "kinetic_energy_and_motion": "F 36%, Ag 33%, In 21%"}, {"frequency_cm-1": 105, "symmetry": "B3u", "allowed_in": "infrared", "gruneisen_parameter": 1.6, "slope_cm-1_per_GPa": 2.3, "kinetic_energy_and_motion": "F 45%, Ag 39%"}, {"frequency_cm-1": 113, "symmetry": "B3u", "allowed_in": "infrared", "gruneisen_parameter": 1.0, "slope_cm-1_per_GPa": 1.5, "kinetic_energy_and_motion": "F 49%, Ag 27%"}, {"frequency_cm-1": 115, "symmetry": "B2u", "allowed_in": "infrared", "gruneisen_parameter": 1.2, "slope_cm-1_per_GPa": 2.0, "kinetic_energy_and_motion": "F 68%, Ag 23%"}, {"frequency_cm-1": 120, "symmetry": "B3g", "allowed_in": "Raman", "gruneisen_parameter": 0.0, "slope_cm-1_per_GPa": 0.1, "kinetic_energy_and_motion": "F 100%"}, {"frequency_cm-1": 121, "symmetry": "B1u", "allowed_in": "infrared", "gruneisen_parameter": -0.1, "slope_cm-1_per_GPa": -0.2, "kinetic_energy_and_motion": "In 51%, F 34%"}, {"frequency_cm-1": 122, "symmetry": "Au", "allowed_in": "neither Raman nor infrared", "gruneisen_parameter": 1.5, "slope_cm-1_per_GPa": 2.5, "kinetic_energy_and_motion": "In 44%, Ag 32%, F 18%"}, {"frequency_cm-1": 137, "symmetry": "B2u", "allowed_in": "infrared", "gruneisen_parameter": 0.6, "slope_cm-1_per_GPa": 1.1, "kinetic_energy_and_motion": "F 40%, In 37%, Ag 23%"}, {"frequency_cm-1": 138, "symmetry": "B1u", "allowed_in": "infrared", "gruneisen_parameter": 1.8, "slope_cm-1_per_GPa": 3.4, "kinetic_energy_and_motion": "F 54%, Ag 36%"}, {"frequency_cm-1": 155, "symmetry": "B1g", "allowed_in": "Raman", "gruneisen_parameter": 1.4, "slope_cm-1_per_GPa": 3.1, "kinetic_energy_and_motion": "F 100%"}, {"frequency_cm-1": 155, "symmetry": "B2g", "allowed_in": "Raman", "gruneisen_parameter": 1.1, "slope_cm-1_per_GPa": 2.4, "kinetic_energy_and_motion": "F 100%"}, {"frequency_cm-1": 157, "symmetry": "Au", "allowed_in": "neither Raman nor infrared", "gruneisen_parameter": 0.9, "slope_cm-1_per_GPa": 1.9, "kinetic_energy_and_motion": "F 97%"}, {"frequency_cm-1": 158, "symmetry": "Ag", "allowed_in": "Raman", "gruneisen_parameter": 1.1, "slope_cm-1_per_GPa": 2.4, "kinetic_energy_and_motion": "F 100%"}, {"frequency_cm-1": 165, "symmetry": "Ag", "allowed_in": "Raman", "gruneisen_parameter": 1.1, "slope_cm-1_per_GPa": 2.6, "kinetic_energy_and_motion": "F 100%"}, {"frequency_cm-1": 177, "symmetry": "B2u", "allowed_in": "infrared", "gruneisen_parameter": 0.4, "slope_cm-1_per_GPa": 1.0, "kinetic_energy_and_motion": "F 69%, In 19%"}, {"frequency_cm-1": 184, "symmetry": "B1u", "allowed_in": "infrared", "gruneisen_parameter": 0.48, "slope_cm-1_per_GPa": 1.2, "kinetic_energy_and_motion": "F 50%, In 29%, Ag 20%"}, {"frequency_cm-1": 186, "symmetry": "B3u", "allowed_in": "infrared", "gruneisen_parameter": 0.4, "slope_cm-1_per_GPa": 1.0, "kinetic_energy_and_motion": "F 40%, Mg 34%, In 25%"}, {"frequency_cm-1": 187, "symmetry": "B3g", "allowed_in": "Raman", "gruneisen_parameter": 1.9, "slope_cm-1_per_GPa": 4.9, "kinetic_energy_and_motion": "F 100%"}, {"frequency_cm-1": 201, "symmetry": "B1g", "allowed_in": "Raman", "gruneisen_parameter": 1.61, "slope_cm-1_per_GPa": 4.5, "kinetic_energy_and_motion": "F 100%"}, {"frequency_cm-1": 202, "symmetry": "Au", "allowed_in": "neither Raman nor infrared", "gruneisen_parameter": 1.24, "slope_cm-1_per_GPa": 3.5, "kinetic_energy_and_motion": "F 88%"}, {"frequency_cm-1": 204, "symmetry": "B2g", "allowed_in": "Raman", "gruneisen_parameter": 1.81, "slope_cm-1_per_GPa": 5.1, "kinetic_energy_and_motion": "F 100%"}, {"frequency_cm-1": 206, "symmetry": "B3u", "allowed_in": "infrared", "gruneisen_parameter": 1.96, "slope_cm-1_per_GPa": 5.6, "kinetic_energy_and_motion": "F 82%"}, {"frequency_cm-1": 219, "symmetry": "Au", "allowed_in": "neither Raman nor infrared", "gruneisen_parameter": 1.18, "slope_cm-1_per_GPa": 3.6, "kinetic_energy_and_motion": "F 76%, Mg 17%"}, {"frequency_cm-1": 234, "symmetry": "B2u", "allowed_in": "infrared", "gruneisen_parameter": 2.7, "slope_cm-1_per_GPa": 8.8, "kinetic_energy_and_motion": "F 69%"}, {"frequency_cm-1": 245, "symmetry": "B3u", "allowed_in": "infrared", "gruneisen_parameter": 0.72, "slope_cm-1_per_GPa": 2.4, "kinetic_energy_and_motion": "F 69%, Mg 30%"}, {"frequency_cm-1": 248, "symmetry": "B1u", "allowed_in": "infrared", "gruneisen_parameter": 2.34, "slope_cm-1_per_GPa": 8.1, "kinetic_energy_and_motion": "F 82%"}, {"frequency_cm-1": 254, "symmetry": "B2u", "allowed_in": "infrared", "gruneisen_parameter": 0.62, "slope_cm-1_per_GPa": 2.2, "kinetic_energy_and_motion": "F 95%"}, {"frequency_cm-1": 270, "symmetry": "Ag", "allowed_in": "Raman", "gruneisen_parameter": 1.41, "slope_cm-1_per_GPa": 5.3, "kinetic_energy_and_motion": "F 100%"}, {"frequency_cm-1": 271, "symmetry": "B2g", "allowed_in": "Raman", "gruneisen_parameter": 1.06, "slope_cm-1_per_GPa": 4.0, "kinetic_energy_and_motion": "F 100%"}, {"frequency_cm-1": 278, "symmetry": "B1u", "allowed_in": "infrared", "gruneisen_parameter": 1.1, "slope_cm-1_per_GPa": 4.3, "kinetic_energy_and_motion": "F 98%"}, {"frequency_cm-1": 295, "symmetry": "B3g", "allowed_in": "Raman", "gruneisen_parameter": 1.17, "slope_cm-1_per_GPa": 4.8, "kinetic_energy_and_motion": "F 100%"}, {"frequency_cm-1": 299, "symmetry": "Ag", "allowed_in": "Raman", "gruneisen_parameter": 0.97, "slope_cm-1_per_GPa": 4.0, "kinetic_energy_and_motion": "F 100%"}, {"frequency_cm-1": 368, "symmetry": "B2u", "allowed_in": "infrared", "gruneisen_parameter": 1.27, "slope_cm-1_per_GPa": 6.5, "kinetic_energy_and_motion": "Mg 74%; stretches Mg–F"}, {"frequency_cm-1": 369, "symmetry": "B3g", "allowed_in": "Raman", "gruneisen_parameter": 1.45, "slope_cm-1_per_GPa": 7.4, "kinetic_energy_and_motion": "F 100%"}, {"frequency_cm-1": 376, "symmetry": "Au", "allowed_in": "neither Raman nor infrared", "gruneisen_parameter": 1.28, "slope_cm-1_per_GPa": 6.7, "kinetic_energy_and_motion": "Mg 61%, F 20%, In 19%; stretches Mg–F"}, {"frequency_cm-1": 378, "symmetry": "B1u", "allowed_in": "infrared", "gruneisen_parameter": 1.3, "slope_cm-1_per_GPa": 6.8, "kinetic_energy_and_motion": "Mg 75%; stretches Mg–F"}, {"frequency_cm-1": 380, "symmetry": "B3u", "allowed_in": "infrared", "gruneisen_parameter": 1.4, "slope_cm-1_per_GPa": 7.4, "kinetic_energy_and_motion": "Mg 63%, F 21%, In 16%; stretches Mg–F"}, {"frequency_cm-1": 388, "symmetry": "Ag", "allowed_in": "Raman", "gruneisen_parameter": 1.25, "slope_cm-1_per_GPa": 6.7, "kinetic_energy_and_motion": "F 100%"}, {"frequency_cm-1": 403, "symmetry": "B2g", "allowed_in": "Raman", "gruneisen_parameter": 1.36, "slope_cm-1_per_GPa": 7.6, "kinetic_energy_and_motion": "F 100%; stretches Mg–F"}, {"frequency_cm-1": 406, "symmetry": "B1g", "allowed_in": "Raman", "gruneisen_parameter": 1.43, "slope_cm-1_per_GPa": 8.0, "kinetic_energy_and_motion": "F 100%"}, {"frequency_cm-1": 411, "symmetry": "B2u", "allowed_in": "infrared", "gruneisen_parameter": 1.42, "slope_cm-1_per_GPa": 8.1, "kinetic_energy_and_motion": "F 83%, In 16%"}, {"frequency_cm-1": 418, "symmetry": "B1u", "allowed_in": "infrared", "gruneisen_parameter": 1.36, "slope_cm-1_per_GPa": 7.9, "kinetic_energy_and_motion": "F 83%, In 15%"}, {"frequency_cm-1": 454, "symmetry": "B1u", "allowed_in": "infrared", "gruneisen_parameter": 0.77, "slope_cm-1_per_GPa": 4.8, "kinetic_energy_and_motion": "Mg 86%; stretches Mg–F"}, {"frequency_cm-1": 486, "symmetry": "B2u", "allowed_in": "infrared", "gruneisen_parameter": 1.4, "slope_cm-1_per_GPa": 9.4, "kinetic_energy_and_motion": "F 83%; stretches Mg–F"}, {"frequency_cm-1": 497, "symmetry": "B1u", "allowed_in": "infrared", "gruneisen_parameter": 1.27, "slope_cm-1_per_GPa": 8.7, "kinetic_energy_and_motion": "F 79%; stretches Mg–F"}, {"frequency_cm-1": 507, "symmetry": "Au", "allowed_in": "neither Raman nor infrared", "gruneisen_parameter": 1.45, "slope_cm-1_per_GPa": 10.2, "kinetic_energy_and_motion": "F 83%; stretches Mg–F"}, {"frequency_cm-1": 512, "symmetry": "B3u", "allowed_in": "infrared", "gruneisen_parameter": 1.43, "slope_cm-1_per_GPa": 10.2, "kinetic_energy_and_motion": "F 80%; stretches Mg–F"}, {"frequency_cm-1": 515, "symmetry": "B3g", "allowed_in": "Raman", "gruneisen_parameter": 0.97, "slope_cm-1_per_GPa": 7.0, "kinetic_energy_and_motion": "F 100%"}, {"frequency_cm-1": 520, "symmetry": "B2g", "allowed_in": "Raman", "gruneisen_parameter": 0.95, "slope_cm-1_per_GPa": 6.9, "kinetic_energy_and_motion": "F 100%; stretches Mg–F"}, {"frequency_cm-1": 534, "symmetry": "Ag", "allowed_in": "Raman", "gruneisen_parameter": 0.99, "slope_cm-1_per_GPa": 7.3, "kinetic_energy_and_motion": "F 100%"}, {"frequency_cm-1": 561, "symmetry": "B3u", "allowed_in": "infrared", "gruneisen_parameter": 1.1, "slope_cm-1_per_GPa": 8.6, "kinetic_energy_and_motion": "F 66%, Mg 33%; stretches Mg–F"}], "bulk_modulus_GPa": 72, "percent_change_of_axes_for_1_percent_of_volume": {"a": 0.16, "b": 0.29, "c": 0.55}}, "structure": {"cell": {"a": 7.466, "b": 10.582, "c": 7.803}, "sites": [["Ag", "4a", 0, 0, 0], ["Ag", "4c", 0.25, 0.25, 0.25], ["Mg", "4d", 0.25, 0.25, 0.75], ["In", "4b", 0, 0, 0.5], ["F", "4e", 0, 0.25, 0.8153], ["F", "8h", 0, 0.1012, 0.269], ["F", "16j", 0.2073, 0.1191, 0.5709]], "relaxed_in": "r²SCAN", "starting_structure": "a calculated one from the Materials Cloud three-dimensional crystals database, as copied in the data set Massive Atomic Diversity"}, "ground_state": {"method": "r²SCAN", "program": "dft", "energy_above_hull_meV_per_atom": 9, "magnetic_order": "none"}, "notes_on_the_results": {"notes": ["The lowest frequency is too near zero to tell whether the crystal would distort, since for such a vibration a real one under 48 cm⁻¹ can't be told from an imaginary one.", "Its harmonic spectrum, by frozen waves, has a mode of 40i cm⁻¹ at the zone-boundary point q = (0, 0, 1) ≡ (0, 1, 0), so the crystal may distort at 0 K, and all of this is for the undistorted structure."]}, "run_times": {"this_property": ["r²SCAN relaxation in a fixed cell, 6 runs (22 atoms, 5×5×5 k-mesh): from 13 s (2 steps) to 19 s (4 steps) on 16 vCPUs (AMD EPYC), summing to 90 s.", "r²SCAN DFPT Γ-point phonons with their ground state, 3 runs (22 atoms, 48 k-points): 48 to 59 s each on 16 vCPUs (AMD EPYC), summing to 2.7 min.", "Together these used 67 vCPU-minutes."]}}